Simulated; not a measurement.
{"formula": "Cr3Si", "space_group": "Pm-3n", "property": "phonon spectrum", "method": {"name": "harmonic phonons by finite displacements in r²SCAN", "program": "The DFT code for the forces and phonopy 4.13 for the interpolation, with our own scripts for the force constants and sums", "known_error": "In our tests on crystals that r²SCAN makes magnetic metals, the highest optical frequency at Γ, without any longitudinal shift, was typically 4% from the measured one and at worst 19% (12 crystals), but it gave a stable ferromagnet (hcp Co) a large imaginary mode in two programs."}, "notes": ["The force constants are from frozen waves at 4 distinct wavevectors, on a superlattice that is at least 9 Å across.", "Its magnetic state has less symmetry than its space group, as has any distortion that comes with it, which can split modes, and where it makes two kinds of one named point, the softer is listed.", "The electrons are smeared by 0.15 eV, which weakens any anomaly that comes from the Fermi surface.", "On a superlattice under 10 Å across the displacements may be off by 5% or more, since it has few of the long waves on which they rest.", "The sums over the modes are given whether or not the crystal survives to each temperature, and leave out anharmonicity, thermal expansion, the electrons' part and the spins' part.", "The k-points can move a metal's low modes far: in our tests a denser mesh raised one by half in one metal, and made a large imaginary one real in another.", "The spectrum is that of this magnetic state, and weak moments that the real metal lacks could hide an instability.", "An instability that the Fermi surface causes between the calculated wavevectors could be missed, as could a weak one to a uniform strain.", "The Debye temperature is that of a Debye spectrum with the same mean frequency, and can lie far from the usual one, which rests on the sound waves.", "The dispersion's lines are in the reciprocal axes of the conventional cell, and run from Γ up to the wave that doubles the primitive cell. A point with * is interpolated, which is least sure for the lowest branches, and can make a real mode imaginary. On a superlattice under 10 Å across, a low mode with * can be off by half or more, as one was in our test of HfVGe. The moments make some equivalent directions unlike. Each line is only one of those, and its indices don't say which.", "The remaining notes are on the crystal's structure and ground state.", "r²SCAN can give a metal moments that are too large, or that the real one lacks, and can choose the wrong order."], "caution": "The crystal's structure or ground state is in some doubt; see the notes after the results.", "structure": {"cell": {"a": 4.509}, "sites": [["Cr", "6c", 0.25, 0, 0.5], ["Si", "2a", 0, 0, 0]], "relaxed_in": "r²SCAN", "starting_structure": "a measured one from the Crystallography Open Database"}, "values": {"has_imaginary_modes": false, "highest_frequency_cm-1": 417, "optical_frequencies_at_gamma_cm-1": [214, 222, 224, 224, 231, 231, 272, 290, 291, 291, 292, 301, 301, 316, 316, 382, 393, 393, 411, 415, 415], "frequencies_at_zone_boundary_cm-1": {"X": [158, 158, 161, 161, 232, 232, 238, 238, 260, 260, 271, 271, 285, 285, 300, 300, 314, 314, 386, 386, 407, 407, 413, 413], "M": [193, 201, 206, 221, 230, 233, 233, 242, 252, 266, 272, 274, 275, 281, 283, 292, 299, 310, 358, 387, 398, 411, 412, 417], "R": [233, 233, 233, 233, 247, 247, 247, 247, 250, 250, 274, 274, 279, 279, 279, 279, 291, 291, 395, 395, 402, 402, 402, 402]}, "dispersion_cm-1": {"(ζ, 0, 0)": {"ζ = 0": [0, 0, 0, 214, 222, 224, 224, 231, 231, 272, 290, 291, 291, 292, 301, 301, 316, 316, 382, 393, 393, 411, 415, 415], "ζ = 1/8*": [44, 44, 73, 215, 221, 224, 226, 228, 235, 273, 286, 290, 291, 295, 299, 299, 312, 318, 384, 394, 396, 408, 413, 415], "ζ = 1/4*": [86, 87, 142, 205, 210, 227, 228, 229, 255, 276, 276, 282, 288, 295, 297, 300, 305, 322, 389, 396, 397, 401, 412, 416], "ζ = 3/8*": [125, 126, 185, 189, 201, 230, 234, 235, 263, 269, 270, 279, 287, 292, 295, 300, 304, 323, 386, 389, 402, 408, 411, 415], "ζ = 1/2": [158, 158, 161, 161, 232, 232, 238, 238, 260, 260, 271, 271, 285, 285, 300, 300, 314, 314, 386, 386, 407, 407, 413, 413]}, "(ζ, ζ, 0)": {"ζ = 0": [0, 0, 0, 214, 222, 224, 224, 231, 231, 272, 290, 291, 291, 292, 301, 301, 316, 316, 382, 393, 393, 411, 415, 415], "ζ = 1/8*": [61, 73, 99, 217, 221, 226, 227, 231, 236, 274, 284, 285, 291, 295, 296, 299, 311, 318, 388, 394, 398, 405, 412, 414], "ζ = 1/4*": [116, 139, 186, 214, 216, 225, 229, 251, 252, 266, 266, 270, 287, 288, 297, 300, 305, 319, 386, 395, 395, 407, 408, 414], "ζ = 3/8*": [163, 193, 208, 210, 228, 235, 242, 246, 254, 256, 265, 272, 279, 285, 287, 296, 300, 312, 368, 390, 398, 410, 412, 414], "ζ = 1/2": [193, 201, 206, 221, 230, 233, 233, 242, 252, 266, 272, 274, 275, 281, 283, 292, 299, 310, 358, 387, 398, 411, 412, 417]}, "(ζ, ζ, ζ)": {"ζ = 0": [0, 0, 0, 214, 222, 224, 224, 231, 231, 272, 290, 291, 291, 292, 301, 301, 316, 316, 382, 393, 393, 411, 415, 415], "ζ = 1/8*": [83, 85, 116, 220, 221, 224, 230, 233, 235, 274, 279, 283, 290, 295, 296, 300, 311, 315, 389, 395, 399, 405, 408, 415], "ζ = 1/4*": [156, 158, 213, 218, 222, 227, 245, 249, 250, 253, 268, 272, 282, 283, 288, 303, 306, 310, 390, 391, 393, 401, 409, 415], "ζ = 3/8*": [212, 213, 219, 230, 234, 239, 249, 252, 259, 263, 266, 272, 276, 277, 282, 288, 293, 301, 386, 388, 390, 402, 411, 413], "ζ = 1/2": [233, 233, 233, 233, 247, 247, 247, 247, 250, 250, 274, 274, 279, 279, 279, 279, 291, 291, 395, 395, 402, 402, 402, 402]}}, "density_of_states": {"bin_width_cm-1": 25, "percent_of_modes": [0, 0, 0, 0, 1, 2, 3, 4, 9, 13, 16, 19, 8, 0, 1, 10, 14]}, "mean_frequency_cm-1": 287, "mean_frequency_by_element_cm-1": {"Cr": 265, "Si": 353}, "debye_temperature_of_the_mean_frequency_K": 550, "widest_gap_cm-1": 34, "branch_groups": [{"branches": 18, "range_cm-1": [0, 324], "kinetic_energy_percent": {"Cr": 91}}, {"branches": 6, "range_cm-1": [358, 417], "kinetic_energy_percent": {"Si": 73, "Cr": 27}}], "zero_point_energy_meV_per_atom": 53.4, "vibrational_free_energy_meV_per_atom": {"50 K": 53, "100 K": 53, "200 K": 45, "298 K": 28, "600 K": -61, "1000 K": -237}, "vibrational_entropy_J_per_K_mol_atoms": {"50 K": 0.3, "100 K": 3.1, "200 K": 12.1, "298 K": 19.9, "600 K": 35.8, "1000 K": 48.2}, "isochoric_heat_capacity_J_per_K_mol_atoms": {"50 K": 1.2, "100 K": 7.9, "200 K": 17.6, "298 K": 21.2, "600 K": 23.9, "1000 K": 24.6}, "isochoric_specific_heat_at_298_K_J_per_g_K": 0.46, "mean_on_site_force_constant_N_per_m": {"Cr": 227, "Si": 217}, "rms_displacement_along_one_axis_at_298_K_Å": {"Cr": 0.053, "Si": 0.058}, "rms_displacement_along_one_axis_at_0_K_Å": {"Cr": 0.036, "Si": 0.043}}, "measured": ["Measured on Cr3Si (Pm-3n): Debye temperature 439 K (film, Bloch-Grüneisen fit with parallel resistor, resistivity fit).", "Measured on Cr3Si (Pm-3n): Debye temperature 439 K (film, from parallel-resistor fit to resistivity curve, Bloch-Grüneisen resistivity fit).", "Measured: heat capacity 19.3 cal/(mol K), or 20.2 J/(K·mol of atoms) (298 K).", "Measured: heat capacity 90.16 J/(mol K) (298.15 K).", "Measured: heat capacity 90.16 J/(mol K), or 22.54 J/(K·mol of atoms) (298.15 K).", "Measured: standard entropy 20.96 cal/(mol K) (298 K).", "Measured: standard entropy 86.3 J/(mol K) (298 K).", "Measured: standard entropy 20.96 cal/(mol K), or 21.92 J/(K·mol of atoms) (298 K)."], "ground_state": {"method": "r²SCAN", "program": "dft", "energy_above_hull_meV_per_atom": 0, "magnetic_order": "antiferromagnetic"}, "notes_on_the_results": {"notes": ["The zone's boundary is listed only where a wave doubles the cell. The softest mode there has 86% of its kinetic energy on Cr and 14% on Si, and moves the atoms mostly across the wavevector.", "The forces are those of its calculated antiferromagnetic order at 0 K.", "The remaining notes are on the crystal's structure and ground state.", "Learned potentials relaxed some other structures of this formula and put them higher, and DFT didn't calculate them, so one may still be lower.", "In its magnetic order, a distortion strains the crystal by up to 0.4%, which is averaged out in the structure that is given."]}, "run_times": {"this_property": ["r²SCAN single point (8 atoms, 1,024 k-points, spin-polarised): 1.9 min on 4 vCPUs (AMD EPYC).", "r²SCAN single point, 22 runs (spin-polarised): from 2.2 min (8 atoms, 1,024 k-points) to 8.3 min (16 atoms, 512 k-points) on 16 vCPUs, summing to 1.8 h.", "phonopy, phonon spectrum and thermal properties from given force constants (8 atoms): 1 s on 4 vCPUs (Intel Xeon).", "phonopy, phonon density of states from given force constants (8 atoms): 1 s on 4 vCPUs (Intel Xeon).", "phonopy, phonon dispersion from given force constants (8 atoms): 1 s on 4 vCPUs (Intel Xeon).", "Together these used 28 vCPU-hours."]}}